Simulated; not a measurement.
{"formula": "Ti2O3", "space_group": "P-1", "property": "a calculation that gave no result", "of": {"calculation": "a core-hole calculation", "settings": {"element": "O", "functional": "hse06"}}, "method": {"name": "a core-hole calculation in HSE06, for the crystal as relaxed in r²SCAN+U (U = 1.4 eV on Ti)", "program": "dft"}, "notes": ["The remaining notes are on the crystal's structure and ground state.", "A real form can lie above another if it is made at high pressure or temperature. DFT can also misrank two forms, as r²SCAN puts rutile above anatase, and hcp Co above bcc.", "r²SCAN+U can choose the wrong magnetic order, or give one to a crystal that really has none.", "A U can give moments to a compound with one d electron that really has none, as it does the metal SrVO₃, and VO₂, whose ions really pair.", "With a U, an order of the d orbitals can distort a crystal far more than it really does."], "caution": "The crystal's structure or ground state is in some doubt; see the notes after the results.", "structure": {"cell": {"a": 5.151, "b": 5.219, "c": 5.5, "alpha": 118.08, "beta": 90.31, "gamma": 119.2}, "sites": [["Ti", "2i", 0.1432, 0.2901, 0.4471], ["Ti", "2i", 0.3527, 0.7088, 0.0561], ["O", "2i", 0.0566, 0.7963, 0.2407], ["O", "2i", 0.2418, 0.8114, 0.7491], ["O", "2i", 0.4601, 0.5027, 0.2542]], "relaxed_in": "r²SCAN+U (U = 1.4 eV on Ti)", "starting_structure": "a measured one from the Crystallography Open Database"}, "ground_state": {"method": "r²SCAN+U", "program": "dft", "energy_above_hull_meV_per_atom": 11, "magnetic_order": "antiferromagnetic", "kind_of_order_is_decided_in_this_method": false}, "notes_on_the_results": {"notes": ["The supercell needed more memory than a run is given here.", "The remaining notes are on the crystal's structure and ground state.", "The crystal's structure is within 0.1 Å of space group C2/c.", "The crystal's relaxation began in space group R-3c with 10 atoms in the primitive cell, and didn't keep that symmetry.", "The crystal lies 11 meV per atom above another structure of this formula, one from OQMD in space group Immm.", "The magnetic order is undecided, since a last start reached a state below the one that is given, and no other orders were tried there.", "Relaxed from the opposed order's symmetrised structure and larger moments, the crystal reaches a state with parallel spins that lies 0.8 meV per Ti below the state that is given, with a gap of about 0.7 eV. So it would distort, and the values are the undistorted crystal's."]}, "run_times": {"this_calculation": ["HSE06 single point (20 atoms, 48 k-points, spin-polarised): 10 min on 16 vCPUs (AMD EPYC).", "PBEsol+U DFPT permittivity and Born charges with their ground state (20 atoms, 168 k-points, 192-point k-mesh for the field's response in a reduced basis, spin-polarised): 8.2 min on 16 vCPUs (AMD EPYC).", "pydefect, image-charge correction: 2 s on 4 vCPUs (AMD EPYC).", "HSE06 ΔSCF core-level binding energy from a ground state and a core-hole run, out of memory (80 atoms, 12 k-points, spin-polarised): 10 s on 32 vCPUs (AMD EPYC).", "Together these used 5.0 vCPU-hours."]}}